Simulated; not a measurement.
{"formula": "CrF3", "space_group": "R-3c", "property": "relaxed structure and ground state", "method": {"name": "SCAN", "program": "VASP 6.6.1", "in_general": "The crystal is relaxed with density functional theory in VASP, a plane-wave PAW code, using SCAN, a meta-GGA functional, with spin. DFT starts from a learned potential's guess (PET-MAD or PET-OMat) where that lies near the starting structure, and from the starting structure too where the guess goes far. A few collinear magnetic orders are tried wherever a moment survives, and the relaxation keeps the starting symmetry unless such an order lowers it. All this is at 0 K, for perfectly ordered crystals, without zero-point energy, spin–orbit coupling, a Hubbard U or long-range dispersion forces. VASP gives the energies, forces and stresses, and our own optimiser moves the atoms and the cell, with the stress corrected for the finite cutoff.", "as_run": ["These runs have the setting PREC = Accurate, and the elements' have PREC = Normal."]}, "values": {"volume_Å3_per_atom": 11.52, "density_g_per_cm3": 3.93, "formation_energy_eV_per_atom": -3.182, "band_gap_eV": 3.32, "least_direct_gap_eV": 3.32, "magnetic_order": "antiferromagnetic", "net_spin_moment_μB_per_formula_unit": 0.0, "largest_atomic_spin_moment_μB": 2.37}, "structure": {"cell": {"a": 4.909, "c": 13.242}, "sites": [["Cr", "6b", 0, 0, 0], ["F", "18e", 0.37, 0, 0.25]], "relaxed_in": "SCAN", "starting_structure": "a measured one from the Crystallography Open Database", "before_relaxation": {"space_group": "R-3c", "cell": {"a": 4.986, "c": 13.214}, "sites": [["Cr", "6b", 0, 0, 0], ["F", "18e", 0.3847, 0, 0.25]]}}, "measured": ["Measured at an unlisted temperature: a = 4.986 Å and c = 13.214 Å (Acta Crystallographica B, 2004; COD 2102652). The relaxed volume is 2.9% smaller. In the measured cell, the relaxed fractional coordinates put every atom within 0.08 Å of its measured place."], "notes_on_the_results": {"notes": ["Relaxed CrF₃: space group R-3c, 8 atoms in the primitive cell, 11.52 Å³ per atom, 3.93 g/cm³", "Neighbours: Cr has 6 F at 1.91 Å [CrF₆ octahedron]. F has 2 Cr at 1.91 Å (141° apart). The shortest Cr–Cr distance is 3.59 Å.", "Formation energy: −3.182 eV per atom, from antiferromagnetic bcc Cr (space group Im-3m) and F₂ molecules.", "Magnetism: antiferromagnetic, with no net moment. Spins are opposed in all of the Cr–Cr pairs at 3.59 Å and in none at 4.91 Å. The spins form alternating (001) layers, 2.2 Å apart. The pairs that F bridges at over 140° are Cr–F–Cr at 3.59 Å (141°), all opposed. The moments within atomic spheres, whose radii are about 0.4 of each atom's shortest bond and so grow with it, are Cr ±2.37 μB.", "This is the lowest state found from seven collinear starts. On the structure relaxed from parallel spins, rougher runs with fewer k-points give the states these energies in meV per Cr, by the share of Cr–Cr pairs that are opposed: this order (all at 3.59 Å and none at 4.91 Å), −17.0; 2/3 at 3.59 Å and 2/3 at 4.91 Å, −10.9; half at 3.59 Å and none at 4.91 Å, −8.4; half at 3.59 Å and 2/3 at 4.91 Å, −8.0; parallel, 0. With the full k-points, and relaxed only where that promised a gain, this state lies 17.0 meV per Cr below parallel spins. Relaxing this order promised next to no gain, so its structure is the one to which the parallel start relaxed. The list leaves out further states, from −5.3 up.", "Band gap (SCAN): 3.32 eV, direct, at the zone-boundary point k = (0, 0.5, 1). The valence bands are as high at a point near k = (0.09, 0.37, 1.14), to within 0.01 eV. Here k is in the reciprocal axes of the conventional cell.", "These runs have the setting PREC = Accurate, and the elements' have PREC = Normal."]}, "run_times": {"this_calculation": ["The learned potential PET-OMat, first guess at the structure, which DFT may not use (8 atoms): 12 s on 4 vCPUs (Intel Xeon).", "VASP, SCAN single point, 9 runs: from 66 s (8 atoms, 4×4×4 k-mesh, light settings) to 14 min (16 atoms, 32 k-points, spin-polarised, light settings) on 4 vCPUs (AMD EPYC), summing to 59 min.", "VASP, SCAN single point (8 atoms, 6×6×6 k-mesh, spin-polarised): 2.9 min on 16 vCPUs (Intel Xeon).", "The learned potential PET-OMat, finite-difference Hessian to precondition DFT's relaxation (8 atoms): 13 s on 4 vCPUs (AMD EPYC).", "VASP, SCAN relaxation (8 atoms, 4×4×4 k-mesh, spin-polarised, 4 steps): 11 min on 16 vCPUs (AMD EPYC).", "VASP, SCAN single point with band energies (8 atoms, 6×6×6 k-mesh, bands at 213 k-points, spin-polarised): 12 min on 16 vCPUs (Intel Xeon).", "Together these used 11 vCPU-hours."]}}